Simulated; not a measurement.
{"material": "amorphous SiO₂/largely crystalline HfO₂ with an oxide layer of Be, at 10.9×10¹⁴ cations/cm²", "family": "thinner and thicker dipole layers between amorphous silica and largely crystalline hafnia", "design": {"dopant": "Be", "codopant": null, "share": 50, "cations": 12}, "added_cations_1e14_per_cm2": {"Be": 10.88}, "method": "Learned potentials made this structure. NEP89 quenched the two films, and PET-MAD relaxed them, and then, with every mass set to 25 u, melted the middle of the stack at 5000 K, held it at 3200 K for 4.5 ps, cooled it to 1400 K in 9 ps and then to 100 K, and relaxed it. r²SCAN at 500 eV (PAW, Γ point, dipole correction) then relaxed it for up to 12 steps, towards 0.12 eV/Å. Atoms tagged 0 stayed where the potentials put them, and those tagged 2 moved as one body. The undoped stacks' and crystalline oxides' values were calculated beforehand in the DFT code, with the same PAW files. A threshold shift is the vacuum step of a blank, which is the same stack with a layer of HfO₂, less this stack's. The blank's layer has as many cations as this one. What HSE06 adds to the blank is taken from a blank with eight. No cell was tested for whether bonds still join the silica to the hafnia.", "check_against_measurements": "At this dose the method failed its check. With La, Al and Y, mean shifts from the blank were 0.37 V off, where predicting no shift gives 0.29, though the three came out in the measured order. From the stack with no layer, which wasn't the check's zero, they were 0.20 V off. The measured values were interpolated or scaled from other doses, and the other elements and quantities are unchecked at this one. No measured shift was compared for Be.", "limits": "There is no silicon channel, gate metal or fixed charge, and the layer was put at the interface by hand. The potentials have no explicit long-range electrostatics. PET-MAD's energies favour large dipoles more than r²SCAN's do, so it probably exaggerates differences between layers. The slab's free faces can set its gap. The melt's height is fixed by an assumed volume for each oxide, which the added thickness mostly repeats.", "note": "This is one small glass. Its step scatters from glass to glass by 0.6 to 1.2 V, depending on the layer, so only the mean of many is a prediction. A state's shares are as the DFT code divides it among the atoms, and another division would give other shares.", "zero_of_the_shifts": "The blank only adds HfO₂ to HfO₂, which should shift nothing, yet its vacuum step lies 0.41 ± 0.05 V from that of the stack with no layer, for an unknown cause. So the zero of these shifts is unsure by about that much, and those from the blank were mostly more negative than the measured ones. This layer's mean shift is negative from the blank and positive from the stack with no layer, so the calculation doesn't show which way it moves a threshold.", "threshold_shift_of_all_cells_V": {"mean": -0.054, "standard_error": 0.084, "cells": 128, "mean_from_the_stack_with_no_layer": 0.356}, "r2SCAN": {"vacuum_step_hafnia_less_silica_eV": -1.25, "slab_gap_eV": 4.412, "highest_filled_state_shares": {"O": 0.94, "Si": 0.0, "Hf": 0.06, "Be": 0.0}, "lowest_empty_state_shares": {"O": 0.39, "Si": 0.0, "Hf": 0.61, "Be": 0.0}, "threshold_shift_V": -0.464, "largest_force_left_eV_per_angstrom": 0.108, "dopants": {"Be": {"effective_coordination_number": 3.27, "oxygen_bond_angstrom": 1.591, "share_of_its_oxygens_on_Si": 0.46, "share_of_its_oxygens_on_Hf": 0.68}}, "Si_O_Si_bridges": 39, "oxygens_on_one_Si": 18, "O_O_bonds": 0}, "structure_from_the_learned_potentials": {"cell_angstrom": [10.5, 10.5, 28.0], "elements": "O Si Si O O Si Si O O Si O O O O O O Si Si O O O O O Si O O O O O Si O O Si Si Si O O O O O Si O Si O O Si O Si O O O O O O Si Si Si O Si O Si O O O O O Si Si Si O O O O O O O Hf O O Hf Hf O Hf O Hf O O Hf O O O Hf O O Hf O Hf O O Hf O O O O Hf O O O Hf Hf O O O Hf O Hf O Hf O O O Hf O Hf O Hf O O O Hf O O Hf O O Hf O Hf O O O Hf O O Be Be O O Be O O O Be O Be Be O Be Be O Be Be O O Be O Be O", "tags": "011101101001001000001100111100000101100011010011010001100011010011011000122121121211212112122221111211222212211222212111211221121211122122112122111111111111111111111111", "positions_angstrom": [[3.617, 1.126, 7.339], [10.188, 2.103, 11.414], [7.466, 2.212, 10.859], [8.918, 2.962, 10.766], [2.63, 7.328, 5.512], [7.098, 6.068, 11.731], [2.765, 2.655, 11.336], [6.095, 4.151, 5.749], [0.9, 0.388, 14.106], [1.507, 3.139, 6.135], [9.418, 0.23, 5.966], [2.222, 8.498, 9.957], [2.141, 4.634, 5.896], [0.182, 6.115, 5.958], [6.238, 2.894, 10.097], [10.441, 2.784, 5.803], [6.279, 2.517, 5.94], [1.749, 6.162, 6.288], [7.219, 9.412, 6.818], [8.988, 1.961, 7.889], [3.004, 9.975, 12.202], [7.099, 7.329, 12.769], [2.459, 2.173, 5.238], [8.832, 9.543, 6.919], [3.318, 4.93, 13.676], [4.552, 8.272, 11.084], [8.517, 8.323, 10.288], [2.258, 7.43, 12.291], [9.32, 8.074, 6.523], [2.61, 7.685, 8.608], [4.846, 8.746, 6.279], [6.202, 2.205, 7.538], [6.778, 5.261, 6.74], [0.682, 9.881, 15.282], [9.443, 6.507, 6.894], [10.384, 1.028, 10.178], [7.078, 2.084, 12.426], [1.699, 2.822, 7.73], [9.465, 6.393, 8.526], [7.808, 2.2, 5.488], [0.717, 6.855, 12.283], [5.94, 6.197, 10.604], [3.26, 8.761, 6.056], [0.239, 6.887, 10.745], [5.09, 1.649, 5.223], [9.194, 1.832, 6.264], [3.615, 1.992, 12.565], [2.989, 8.625, 11.408], [9.324, 9.931, 8.417], [8.443, 5.799, 10.901], [3.969, 6.852, 8.922], [2.619, 8.9, 7.533], [6.53, 4.688, 8.24], [10.12, 7.584, 13.24], [7.71, 6.305, 17.666], [3.077, 2.262, 8.366], [6.088, 8.315, 7.185], [6.265, 6.781, 6.695], [9.272, 6.924, 10.06], [2.89, 1.814, 9.918], [3.602, 1.123, 5.708], [1.153, 2.614, 11.776], [8.343, 5.433, 6.395], [1.749, 6.509, 7.896], [7.833, 0.735, 10.083], [4.76, 0.634, 14.247], [5.746, 3.326, 8.617], [9.204, 0.876, 9.083], [5.158, 7.402, 9.874], [5.972, 8.356, 8.818], [3.092, 10.142, 5.206], [4.138, 3.494, 8.466], [2.954, 6.063, 15.828], [0.223, 7.836, 20.771], [0.272, 9.587, 22.726], [9.628, 9.316, 15.443], [1.638, 9.586, 21.251], [5.732, 6.367, 15.04], [7.73, 0.412, 14.668], [6.886, 2.579, 21.27], [5.427, 7.971, 18.655], [5.475, 0.834, 20.781], [1.578, 4.648, 14.792], [5.588, 3.239, 14.306], [9.478, 4.33, 22.361], [6.89, 6.22, 19.167], [8.33, 9.583, 22.791], [5.721, 4.46, 18.598], [6.193, 2.545, 19.021], [7.998, 4.329, 20.983], [4.466, 8.294, 16.818], [6.886, 6.08, 21.269], [3.073, 9.584, 22.785], [8.332, 6.083, 22.791], [1.637, 2.585, 21.248], [4.122, 9.515, 18.991], [2.855, 9.464, 17.4], [4.306, 4.208, 17.249], [4.365, 6.183, 18.811], [6.89, 9.581, 21.265], [6.216, 0.421, 16.763], [1.056, 0.261, 16.713], [5.516, 2.579, 22.742], [5.471, 4.329, 20.783], [1.636, 6.086, 21.251], [2.752, 7.836, 20.967], [6.413, 8.958, 14.996], [8.001, 7.831, 20.978], [9.476, 7.832, 22.361], [2.681, 5.64, 17.81], [1.352, 6.049, 19.237], [5.472, 7.825, 20.782], [8.331, 2.579, 22.795], [9.478, 0.832, 22.36], [5.517, 6.078, 22.742], [8.104, 10.174, 16.855], [0.221, 4.334, 20.77], [2.03, 2.235, 16.674], [9.454, 9.287, 18.23], [0.549, 6.312, 15.314], [0.274, 2.585, 22.727], [0.038, 0.62, 18.667], [1.357, 2.104, 18.669], [4.219, 4.333, 22.363], [5.516, 9.582, 22.732], [0.157, 7.682, 18.69], [1.763, 7.568, 17.407], [2.755, 0.833, 20.965], [0.658, 2.836, 14.98], [4.22, 7.832, 22.363], [1.42, 9.542, 19.061], [3.566, 0.925, 17.378], [5.339, 0.72, 18.543], [2.751, 4.338, 20.967], [0.272, 6.083, 22.728], [8.106, 8.778, 13.93], [0.226, 0.839, 20.769], [4.221, 0.832, 22.362], [1.601, 4.172, 16.938], [9.263, 6.498, 17.921], [8.003, 0.832, 20.975], [4.611, 4.735, 15.21], [3.074, 2.584, 22.778], [3.074, 6.086, 22.782], [8.123, 0.952, 13.21], [0.268, 1.744, 13.973], [1.042, 5.321, 12.799], [1.886, 8.799, 15.361], [1.772, 7.26, 15.771], [3.063, 4.213, 11.16], [6.696, 9.68, 19.042], [6.911, 7.654, 17.148], [2.642, 5.076, 12.313], [8.984, 1.221, 17.567], [7.037, 6.289, 14.137], [8.141, 9.624, 10.906], [6.926, 4.912, 12.888], [5.734, 7.799, 15.831], [3.817, 0.459, 12.989], [8.333, 6.808, 14.879], [6.56, 3.415, 13.177], [6.04, 0.1, 15.032], [9.598, 1.696, 12.886], [8.129, 10.031, 12.353], [4.354, 2.184, 14.183], [3.276, 2.91, 15.231], [9.812, 6.793, 14.586], [7.077, 4.905, 17.142]]}, "structure_after_r2SCAN": {"cell_angstrom": [10.5, 10.5, 28.0], "elements": "O Si Si O O Si Si O O Si O O O O O O Si Si O O O O O Si O O O O O Si O O Si Si Si O O O O O Si O Si O O Si O Si O O O O O O Si Si Si O Si O Si O O O O O Si Si Si O O O O O O O Hf O O Hf Hf O Hf O Hf O O Hf O O O Hf O O Hf O Hf O O Hf O O O O Hf O O O Hf Hf O O O Hf O Hf O Hf O O O Hf O Hf O Hf O O O Hf O O Hf O O Hf O Hf O O O Hf O O Be Be O O Be O O O Be O Be Be O Be Be O Be Be O O Be O Be O", "tags": "011101101001001000001100111100000101100011010011010001100011010011011000122121121211212112122221111211222212211222212111211221121211122122112122111111111111111111111111", "positions_angstrom": [[3.617, 1.126, 7.339], [10.158, 2.045, 11.421], [7.448, 2.173, 10.855], [8.898, 2.93, 10.788], [2.63, 7.328, 5.512], [7.048, 5.96, 11.669], [2.734, 2.568, 11.318], [6.095, 4.151, 5.749], [0.7, 0.093, 14.024], [1.507, 3.139, 6.135], [9.418, 0.23, 5.966], [2.204, 8.457, 9.966], [2.141, 4.634, 5.896], [0.182, 6.115, 5.958], [6.237, 2.884, 10.095], [10.441, 2.784, 5.803], [6.279, 2.517, 5.94], [1.749, 6.162, 6.288], [7.219, 9.412, 6.818], [8.988, 1.961, 7.889], [2.939, 9.884, 12.202], [6.995, 7.212, 12.706], [2.459, 2.173, 5.238], [8.832, 9.543, 6.919], [3.219, 4.723, 13.647], [4.532, 8.197, 11.105], [8.48, 8.27, 10.25], [2.217, 7.335, 12.292], [9.32, 8.074, 6.523], [2.61, 7.685, 8.608], [4.846, 8.746, 6.279], [6.202, 2.205, 7.538], [6.778, 5.261, 6.74], [0.534, 9.615, 15.23], [9.443, 6.507, 6.894], [10.369, 1.012, 10.165], [7.023, 1.984, 12.404], [1.699, 2.822, 7.73], [9.465, 6.393, 8.526], [7.808, 2.2, 5.488], [0.675, 6.763, 12.273], [5.93, 6.134, 10.518], [3.26, 8.761, 6.056], [0.217, 6.852, 10.735], [5.09, 1.649, 5.223], [9.194, 1.832, 6.264], [3.608, 1.888, 12.518], [2.959, 8.531, 11.422], [9.324, 9.931, 8.417], [8.433, 5.742, 10.89], [3.969, 6.852, 8.922], [2.619, 8.9, 7.533], [6.53, 4.688, 8.24], [10.054, 7.458, 13.232], [7.544, 6.031, 17.563], [3.077, 2.262, 8.366], [6.088, 8.315, 7.185], [6.265, 6.781, 6.695], [9.251, 6.881, 10.057], [2.875, 1.751, 9.894], [3.602, 1.123, 5.708], [1.134, 2.505, 11.817], [8.343, 5.433, 6.395], [1.749, 6.509, 7.896], [7.817, 0.711, 10.064], [4.706, 0.493, 14.198], [5.746, 3.326, 8.617], [9.191, 0.871, 9.074], [5.16, 7.384, 9.864], [5.972, 8.356, 8.818], [3.092, 10.142, 5.206], [4.138, 3.494, 8.466], [2.818, 5.817, 15.794], [0.036, 7.546, 20.684], [0.085, 9.297, 22.639], [9.49, 9.05, 15.439], [1.45, 9.296, 21.164], [5.596, 6.202, 14.929], [7.649, 0.235, 14.63], [6.699, 2.289, 21.183], [5.264, 7.696, 18.568], [5.288, 0.544, 20.694], [1.468, 4.407, 14.732], [5.51, 3.11, 14.266], [9.291, 4.04, 22.275], [6.745, 5.929, 19.072], [8.143, 9.293, 22.705], [5.569, 4.173, 18.518], [6.034, 2.263, 18.956], [7.811, 4.039, 20.896], [4.328, 8.057, 16.726], [6.699, 5.79, 21.182], [2.886, 9.294, 22.699], [8.145, 5.793, 22.704], [1.45, 2.295, 21.162], [3.956, 9.228, 18.919], [2.697, 9.202, 17.333], [4.129, 3.924, 17.219], [4.215, 5.915, 18.734], [6.702, 9.291, 21.178], [6.076, 0.212, 16.701], [0.927, 0.008, 16.637], [5.329, 2.289, 22.655], [5.284, 4.038, 20.696], [1.449, 5.796, 21.164], [2.565, 7.546, 20.88], [6.331, 8.779, 14.977], [7.814, 7.541, 20.891], [9.289, 7.542, 22.274], [2.513, 5.376, 17.763], [1.161, 5.772, 19.156], [5.285, 7.535, 20.696], [8.144, 2.289, 22.708], [9.291, 0.542, 22.273], [5.33, 5.787, 22.655], [7.945, 9.898, 16.825], [0.034, 4.044, 20.683], [1.911, 2.002, 16.613], [9.295, 9.025, 18.184], [0.414, 6.06, 15.255], [0.086, 2.295, 22.64], [-0.11, 0.358, 18.588], [1.212, 1.84, 18.604], [4.032, 4.043, 22.277], [5.329, 9.291, 22.646], [-0.016, 7.411, 18.606], [1.606, 7.301, 17.349], [2.568, 0.543, 20.878], [0.58, 2.561, 14.93], [4.033, 7.542, 22.277], [1.255, 9.263, 18.986], [3.419, 0.66, 17.314], [5.173, 0.451, 18.46], [2.564, 4.048, 20.881], [0.085, 5.793, 22.641], [8.008, 8.625, 13.867], [0.039, 0.549, 20.683], [4.034, 0.542, 22.275], [1.449, 3.925, 16.873], [9.098, 6.221, 17.818], [7.816, 0.542, 20.888], [4.506, 4.56, 15.199], [2.887, 2.294, 22.691], [2.887, 5.796, 22.696], [8.028, 0.808, 13.183], [0.16, 1.486, 13.933], [0.978, 5.211, 12.742], [1.74, 8.535, 15.308], [1.628, 7.0, 15.725], [3.002, 4.127, 11.117], [6.533, 9.403, 18.947], [6.761, 7.399, 17.081], [2.559, 4.938, 12.295], [8.832, 0.953, 17.507], [6.914, 6.137, 14.053], [8.086, 9.566, 10.858], [6.848, 4.784, 12.8], [5.598, 7.605, 15.746], [3.785, 0.359, 12.942], [8.214, 6.614, 14.792], [6.479, 3.302, 13.137], [5.953, -0.071, 14.996], [9.521, 1.563, 12.845], [8.032, 9.917, 12.311], [4.291, 2.044, 14.142], [3.175, 2.71, 15.178], [9.699, 6.614, 14.538], [6.859, 4.66, 17.01]]}, "run_times": ["melt and quench of 2 cells with the learned potential PET-MAD, 64 runs (168 atoms): 2,757 to 4,748 s each on 4 vCPUs (AMD EPYC, Intel Xeon).", "r²SCAN relaxation, 128 runs (168 atoms): 110 to 756 s each on 16 vCPUs (AMD EPYC, Intel Xeon).", "HSE06 single point, 4 runs (168 atoms): 396 to 638 s each on 16 vCPUs (AMD EPYC, Intel Xeon)."]}